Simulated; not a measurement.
{"formula": "RbMg2Zn2P3", "space_group": "R-3m", "property": "electric field gradients and quadrupole couplings", "method": {"name": "r²SCAN", "program": "dft", "known_error": "In our tests on 74 crystals, 83 quadrupole couplings of various elements lay typically 10% from the measured ones, and within 25% four times in five, though small ones can be far off."}, "notes": ["The gradients are for atoms at rest. Vzz is the tensor's principal value of largest size. A coupling is the size of eQVzz/h, for the isotope's tabulated quadrupole moment Q (Stone, IAEA, INDC(NDS)-0833, 2021). A site's number counts its element's sites in the structure's order."], "values": {"sites": {"Rb": {"Vzz_1e21_V_per_m2": -6.9, "asymmetry": 0.0, "isotope": "87Rb", "quadrupole_coupling_size_MHz": 22.3, "highest_NQR_line_MHz": 11.1}, "Mg": {"Vzz_1e21_V_per_m2": 2.11, "asymmetry": 0.0, "isotope": "25Mg", "quadrupole_coupling_size_MHz": 10.2, "highest_NQR_line_MHz": 3.05}, "Zn": {"Vzz_1e21_V_per_m2": -5.31, "asymmetry": 0.0, "Vzz_axis": "along c (towards a neighbouring P)", "isotope": "67Zn", "quadrupole_coupling_size_MHz": 15.7, "highest_NQR_line_MHz": 4.7}, "P1": {"Vzz_1e21_V_per_m2": -6.2, "asymmetry": 0.0}, "P2": {"Vzz_1e21_V_per_m2": 5.83, "asymmetry": 0.0}}}, "structure": {"cell": {"a": 4.232, "c": 34.686}, "sites": [["Rb", "3a", 0, 0, 0], ["Mg", "6c", 0, 0, 0.4208], ["Zn", "6c", 0, 0, 0.1954], ["P", "3b", 0, 0, 0.5], ["P", "6c", 0, 0, 0.2624]], "relaxed_in": "r²SCAN", "starting_structure": "a calculated one, made by putting other elements into a structure from the Materials Project or the Crystallography Open Database and relaxing it with the learned potential PET-OMat"}, "ground_state": {"method": "r²SCAN", "program": "dft", "energy_above_hull_meV_per_atom": 55, "magnetic_order": "none"}, "notes_on_the_results": {"notes": ["The remaining notes are on the crystal's structure and ground state.", "At its size, the gap in r²SCAN is typically 20 to 40% too narrow, by our tests, and can be under half the real one."]}, "run_times": {"this_property": ["r²SCAN single point with electric field gradients (8 atoms, 338 k-points): 16 s on 4 vCPUs (Intel Xeon)."]}}